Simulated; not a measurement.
{"formula": "Ta4GeSiC2", "space_group": "P-6m2", "property": "plasma frequency and Fermi velocity", "method": {"name": "r²SCAN", "program": "The DFT code and BoltzTraP2 26.3.1", "known_error": "In our tests on 28 metals, its plasma frequencies missed the measured ones by 13% in the median and were mostly too high, most of all in the magnets Fe and FeSn, at 1.7 and 2.6 times the measured."}, "notes": ["BoltzTraP2 interpolated the bands from 400 irreducible k-points. The sums over the Fermi surface are at 300 K, without spin–orbit coupling. The plasma frequency is Drude's, unscreened. All electrons are taken to have one mean free path λ, which isn't calculated. Correlations that make electrons heavier are left out."], "structure": {"cell": {"a": 3.24, "c": 12.268}, "sites": [["Ta", "2g", 0, 0, 0.3486], ["Ta", "2h", "1/3", "2/3", 0.158], ["Ge", "1a", 0, 0, 0], ["Si", "1d", "1/3", "2/3", 0.5], ["C", "2i", "2/3", "1/3", 0.2522]], "relaxed_in": "r²SCAN", "starting_structure": "a calculated one from the Open Quantum Materials Database"}, "values": {"plasma_frequency_eV": 4.61, "rms_fermi_velocity_1e5_m_per_s": 6.23, "resistivity_times_mean_free_path_1e-16_ohm_m2": 15.2, "lowest_plasma_frequency_eV": 4.4, "highest_plasma_frequency_eV": 5.01, "resistivity_times_mean_free_path_along_best_axis_1e-16_ohm_m2": 13.0, "resistivity_times_mean_free_path_along_worst_axis_1e-16_ohm_m2": 16.6}, "ground_state": {"method": "r²SCAN", "program": "dft", "energy_above_hull_meV_per_atom": 59, "magnetic_order": "none"}, "notes_on_the_results": {"notes": ["The plasma frequency is 4.40 eV in the ab plane and 5.01 along c, with a root mean square of 4.61. On their own k-mesh, these sums have 0.29 states per eV and atom at the Fermi level.", "The resistivity times λ is 16.6 × 10⁻¹⁶ Ω m² in the ab plane and 13.0 along c, with a harmonic mean of 15.2."]}, "run_times": {"this_property": ["r²SCAN single point with band energies, 2 runs (8 atoms, 576 k-points): 19 s (bands at 176 k-points) and 20 s (bands at 72 k-points) on 4 vCPUs (AMD EPYC).", "r²SCAN single point with band energies, 3 runs (8 atoms, 576 k-points): from 11 s (bands at 400 k-points) to 15 s (bands at 320 k-points) on 16 vCPUs (AMD EPYC), summing to 40 s.", "BoltzTraP2, band interpolation and Boltzmann transport, 3 runs (8 atoms, 5 bands): from 5 s (72 irreducible k-points) to 9 s (400 irreducible k-points) on 4 vCPUs (AMD EPYC), summing to 19 s.", "Together these used 15 vCPU-minutes."]}}